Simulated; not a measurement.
{"material": "Fdd2 PdF₄(110) on Pmc2₁ AlInN₂(010) [wurtzite (10-10)]", "family": "junctions of semiconductors and insulators", "design": {"substrate": "AlInN2", "film": "PdF4", "fit": 1}, "method": "One abrupt interface between two stoichiometric slabs in vacuum, at 0 K, with the film strained to the substrate. Indices are on the axes of each space group's standard setting. Each crystal was relaxed beforehand in r²SCAN+rVV10 in VASP. The learned potential PET-MAD ranked its faces and endings, and with D3 chose the arrangement, and but for magnetic metals and some other magnets set the film's thinning and inner displacements and each slab's far face, which DFT holds as they are. r²SCAN+rVV10 in our DFT code (PAW, 480 eV, dipole correction) relaxed up to 6 Å on each side of the interface, and the same atoms of each slab alone, for up to three pairs of endings. The values are those of the pair with the highest work of separation less the cost of its two cuts, which is the potential's less what the bare slabs gain in DFT. Band edges are those of the unstrained bulk crystals in HSE06, plus any spin–orbit shift from r²SCAN in VASP, lined up by the atoms' potentials in each slab's middle, and followed to the interface along any field there.", "check_against_measurements": {"summary": "The valence offsets were compared with published measurements on 103 pairs, whatever face was measured, and the conduction offsets on 40, many of them derived from measured gaps. They were 0.91 and 0.93 eV off (root mean square). Half of the valence offsets were within 0.38 eV, but 19 missed by over 1 eV, and the worst by 3.9 eV. Sorted afterwards, those with a face that is said to be made neutral by a partly filled plane, or with a warning of a field, did no better than predicting no change, and those with a gap of over 6 eV were about 1.2 eV off. The work and the dipole are unchecked. About a fifth of the library was added after this comparison: most of its magnets, ordered alloys and semimetals, every crystal of over 24 atoms, and those with Pr, Nd or a noble gas.", "properties": {"valence offset": {"bar": "missed, with a mean error in a change of 0.92 eV, against a bar of 0.35 and 1.76 for predicting no change", "least_change_taken_as_resolved": "0.95 eV"}, "conduction offset": {"bar": "missed, with a mean error in a change of 0.70 eV, against a bar of 0.35 and 1.42 for predicting no change", "least_change_taken_as_resolved": "0.95 eV"}}}, "warnings": ["Under this face, AlInN₂'s ordered cell has planes with unlike shares of In and Al, where a random alloy's are alike. So its bare levels and the values belong to this ordering and ending, and needn't be the alloy's.", "AlInN₂ is a small ordered cell, which stands for a crystal whose mixed atoms are usually disordered. Its gap and band edges may differ from a random one's by a few tenths of an eV.", "Nothing tests how far the two crystals would react in time, or whether this interface could be grown. Other faces, endings or oxygen contents can give very different values."], "caution": "Some of these results are doubtful; see the notes after them.", "substrate": {"formula": "AlInN2", "space_group": "Pmc2_1", "lattice_lengths_A": [3.288, 5.762, 5.368], "face": "(010)", "cells_in_the_ending": 1, "outer_planes_before_relaxing": "InN, AlN at 1.0 Å, AlN at 2.7 Å", "on_the_relaxed_bare_face": "each element's outermost atom lies at a depth of 0.0 Å for N, 0.1 Å for In and 0.8 Å for Al", "hse06_gap_eV": 2.51, "r2scan_rvv10_gap_without_spin_orbit_coupling_eV": 1.75, "spin_orbit_coupling_included": true, "bare_ionisation_energy_eV": 6.04, "bare_electron_affinity_eV": 3.53}, "film": {"formula": "PdF4", "space_group": "Fdd2", "lattice_lengths_A": [9.1, 9.437, 5.586], "face": "(110)", "cells_in_the_ending": 1, "outer_planes_before_relaxing": "F, F at 0.6 Å, Pd₂F₂ at 1.8 Å, F₂ at 2.1 Å (the cut goes through a plane of F₂, and leaves it partly filled, with F)", "on_the_relaxed_bare_face": "each element's outermost atom lies at a depth of 0.0 Å for F and 1.8 Å for Pd", "note": "The lattice lengths are the unstrained crystal's, and the bare levels the strained film's.", "hse06_gap_eV": 2.96, "r2scan_rvv10_gap_without_spin_orbit_coupling_eV": 1.27, "spin_orbit_coupling_included": true, "bare_ionisation_energy_eV": 10.78, "bare_electron_affinity_eV": 7.82}, "fit": "1 cell of PdF₄(110) on 2 of AlInN₂(010), with [001] along [001], in 35.3 Å² and 134 atoms; the film is strained by +0.3% and −3.9% in the plane and +1.3% along its normal", "values": {"valence_offset_eV": -0.83, "conduction_offset_eV": -0.39, "work_of_separation_J_per_m2": 1.96, "shortest_distance_across_A": 1.52, "interface_dipole_eV": 3.91, "alignment": "staggered (type II), with the lower conduction edge in PdF₄ and the higher valence edge in AlInN₂"}, "standard_errors": {}, "definitions": {"valence_offset_eV": "The film's valence edge less the substrate's.", "conduction_offset_eV": "The film's conduction edge less the substrate's.", "work_of_separation_J_per_m2": "The energy to part the interface into two relaxed slabs, with the film still strained.", "shortest_distance_across_A": "The shortest distance between an atom of the substrate and one of the film.", "interface_dipole_eV": "How far joining raises the film's levels against the substrate's, from where a common vacuum level puts them."}, "search": ["the learned potential PET-MAD, with D3's dispersion, relaxed 32 placings, and has a work of separation of 2.16 J/m² for this one", "AlInN₂ ends, before relaxing and in one cell of its face, in InN, AlN at 1.0 Å, AlN at 2.7 Å", "PdF₄ ends, before relaxing and in one cell of its face, in F, F at 0.6 Å, Pd₂F₂ at 1.8 Å, F₂ at 2.1 Å (the cut goes through a plane of F₂, and leaves it partly filled, with F)", "AlInN₂'s indices are on its ordered cell's axes, and its (010) is the (10-10) face of its parent wurtzite"], "other_endings": [], "bonding": "shortest distance across 1.52 Å (F–N, the film's atom first); contacts within 1.17 times their covalent radii and 0.7 Å of both atoms' shortest: F–In 8.5 per nm² at 2.13–2.22 Å", "structure": {"cell_A": [[0.0, 5.368, 0.0], [-6.576, 0.0, 0.0], [0.0, 0.0, 60.48]], "symbols": "In N Al N N Al N In In N Al N N Al N In In N Al N N Al N In In N Al N N Al N In In N Al N N Al N In In N Al N N Al N In In N Al N N Al N In In N Al N N Al N In F F F F Pd Pd F F F F F F F F Pd Pd F F F F F F F F Pd Pd F F F F F F F F Pd Pd F F F F F F F F Pd Pd F F F F F F F F Pd Pd F F F F F F F F Pd Pd F F F F", "substrate_atoms": 64, "positions_from_the_learned_potential_A": [[-3.29, 5.17, 7.42], [-3.29, 3.13, 7.26], [-1.64, 2.66, 8.04], [-1.65, 0.78, 8.28], [-1.65, 3.48, 9.81], [-1.64, 5.35, 10.02], [-3.29, 0.51, 10.84], [-3.29, 2.69, 10.9], [-3.29, 5.36, 12.93], [-3.29, 3.18, 13.01], [-1.64, 2.67, 13.87], [-1.64, 0.8, 14.03], [-1.64, 3.48, 15.57], [-1.64, 5.36, 15.72], [-3.29, 0.5, 16.59], [-3.29, 2.68, 16.67], [-3.29, 5.36, 18.69], [-3.29, 3.18, 18.77], [-1.64, 2.67, 19.64], [-1.64, 0.8, 19.79], [-1.64, 3.48, 21.33], [-1.64, 5.36, 21.49], [-3.29, 0.5, 22.35], [-3.29, 2.68, 22.43], [-3.29, 5.37, 24.44], [-3.29, 3.19, 24.54], [-1.64, 2.68, 25.41], [-1.64, 0.8, 25.49], [-1.62, 3.49, 27.11], [-1.73, 5.37, 27.2], [-3.29, 0.59, 27.98], [-3.27, 2.66, 28.23], [-0.0, 5.17, 7.42], [-0.0, 3.13, 7.26], [-4.93, 2.66, 8.04], [-4.93, 0.78, 8.28], [-4.93, 3.48, 9.81], [-4.93, 5.35, 10.02], [-0.0, 0.51, 10.84], [-0.0, 2.69, 10.9], [0.0, 5.36, 12.93], [0.0, 3.18, 13.01], [-4.93, 2.67, 13.87], [-4.93, 0.8, 14.03], [-4.93, 3.48, 15.57], [-4.93, 5.36, 15.72], [0.0, 0.5, 16.59], [0.0, 2.68, 16.67], [0.0, 5.36, 18.69], [0.0, 3.18, 18.77], [-4.93, 2.67, 19.64], [-4.93, 0.8, 19.79], [-4.93, 3.48, 21.33], [-4.93, 5.36, 21.49], [0.0, 0.5, 22.35], [0.0, 2.68, 22.43], [-0.0, 5.35, 24.44], [-6.57, 3.19, 24.52], [-4.94, 2.67, 25.41], [-4.94, 0.79, 25.5], [-4.95, 3.47, 27.12], [-4.85, 5.35, 27.21], [-6.57, 0.56, 27.87], [-6.57, 2.74, 28.29], [-1.63, 3.66, 53.22], [-4.55, 3.9, 52.83], [-0.06, 2.3, 51.62], [-0.02, 5.05, 51.56], [-1.38, 3.57, 51.4], [-4.67, 4.96, 51.34], [-2.74, 5.03, 51.15], [-2.7, 2.3, 51.22], [-4.84, 3.65, 50.05], [-4.81, 0.98, 49.9], [-1.07, 3.65, 49.41], [-1.07, 0.99, 49.33], [-3.18, 5.0, 48.23], [-3.14, 2.34, 48.22], [-4.5, 0.89, 47.99], [-1.21, 2.25, 48.0], [-5.86, 2.35, 47.79], [-5.83, 5.01, 47.78], [-1.38, 1.02, 46.63], [-1.32, 3.7, 46.6], [-4.2, 1.01, 46.07], [-4.24, 3.71, 46.05], [-6.3, 2.35, 44.91], [-6.27, 5.04, 44.88], [-1.06, 3.59, 44.68], [-4.35, 4.94, 44.68], [-2.42, 5.04, 44.47], [-2.41, 2.34, 44.47], [-4.55, 3.71, 43.31], [-4.49, 1.01, 43.29], [-0.79, 3.69, 42.75], [-0.83, 1.02, 42.73], [-2.89, 5.03, 41.59], [-2.87, 2.36, 41.56], [-4.23, 0.9, 41.36], [-0.94, 2.25, 41.36], [-5.59, 2.35, 41.15], [-5.58, 5.02, 41.15], [-1.14, 1.02, 39.99], [-1.08, 3.7, 39.97], [-3.96, 1.01, 39.43], [-4.0, 3.71, 39.42], [-6.06, 2.35, 38.27], [-6.03, 5.04, 38.25], [-0.82, 3.59, 38.04], [-4.11, 4.94, 38.04], [-2.18, 5.04, 37.84], [-2.17, 2.34, 37.84], [-4.31, 3.71, 36.67], [-4.25, 1.01, 36.65], [-0.55, 3.69, 36.12], [-0.59, 1.02, 36.1], [-2.65, 5.0, 34.91], [-2.64, 2.37, 34.93], [-3.98, 0.9, 34.74], [-0.71, 2.28, 34.71], [-5.35, 2.34, 34.48], [-5.28, 4.98, 34.48], [-0.84, 1.09, 33.29], [-0.84, 3.64, 33.35], [-3.69, 0.92, 32.8], [-3.59, 3.29, 32.31], [-5.87, 2.26, 30.3], [-5.77, 4.89, 31.68], [-0.59, 3.56, 31.09], [-3.85, 4.96, 31.4], [-1.91, 5.07, 31.16], [-1.78, 2.47, 29.88], [-4.06, 3.89, 29.76], [-0.03, 5.16, 29.19]], "relaxed_positions_A": [[-3.29, 5.17, 7.42], [-3.29, 3.13, 7.26], [-1.64, 2.66, 8.04], [-1.65, 0.78, 8.28], [-1.65, 3.48, 9.81], [-1.64, 5.35, 10.02], [-3.29, 0.51, 10.84], [-3.29, 2.69, 10.9], [-3.29, 5.36, 12.93], [-3.29, 3.18, 13.01], [-1.64, 2.67, 13.87], [-1.64, 0.8, 14.03], [-1.64, 3.48, 15.57], [-1.64, 5.36, 15.72], [-3.29, 0.5, 16.59], [-3.29, 2.68, 16.67], [-3.29, 5.36, 18.69], [-3.29, 3.18, 18.77], [-1.64, 2.67, 19.64], [-1.64, 0.8, 19.79], [-1.64, 3.48, 21.33], [-1.64, 5.36, 21.49], [-3.29, 0.5, 22.35], [-3.29, 2.68, 22.43], [-3.29, 5.37, 24.44], [-3.29, 3.19, 24.55], [-1.64, 2.68, 25.42], [-1.64, 0.8, 25.52], [-1.62, 3.49, 27.13], [-1.72, 5.35, 27.21], [-3.3, 0.58, 27.99], [-3.27, 2.66, 28.24], [-0.0, 5.17, 7.42], [-0.0, 3.13, 7.26], [-4.93, 2.66, 8.04], [-4.93, 0.78, 8.28], [-4.93, 3.48, 9.81], [-4.93, 5.35, 10.02], [-0.0, 0.51, 10.84], [-0.0, 2.69, 10.9], [0.0, 5.36, 12.93], [0.0, 3.18, 13.01], [-4.93, 2.67, 13.87], [-4.93, 0.8, 14.03], [-4.93, 3.48, 15.57], [-4.93, 5.36, 15.72], [0.0, 0.5, 16.59], [0.0, 2.68, 16.67], [0.0, 5.36, 18.69], [0.0, 3.18, 18.77], [-4.93, 2.67, 19.64], [-4.93, 0.8, 19.79], [-4.93, 3.48, 21.33], [-4.93, 5.36, 21.49], [0.0, 0.5, 22.35], [0.0, 2.68, 22.43], [-0.0, 5.35, 24.44], [-6.57, 3.18, 24.54], [-4.94, 2.67, 25.42], [-4.94, 0.79, 25.52], [-4.95, 3.46, 27.13], [-4.86, 5.34, 27.21], [-6.58, 0.56, 27.88], [-6.57, 2.72, 28.31], [-1.6, 3.63, 53.2], [-4.52, 3.87, 52.81], [-0.03, 2.27, 51.61], [0.01, 5.02, 51.55], [-1.35, 3.54, 51.38], [-4.64, 4.93, 51.32], [-2.71, 5.0, 51.14], [-2.67, 2.27, 51.21], [-4.81, 3.63, 50.03], [-4.78, 0.95, 49.89], [-1.04, 3.62, 49.4], [-1.04, 0.96, 49.31], [-3.15, 4.97, 48.21], [-3.11, 2.32, 48.21], [-4.47, 0.87, 47.97], [-1.18, 2.23, 47.98], [-5.83, 2.32, 47.77], [-5.8, 4.98, 47.76], [-1.35, 1.0, 46.61], [-1.29, 3.67, 46.59], [-4.16, 0.98, 46.05], [-4.21, 3.68, 46.04], [-6.27, 2.32, 44.89], [-6.24, 5.01, 44.87], [-1.03, 3.56, 44.66], [-4.31, 4.91, 44.66], [-2.39, 5.01, 44.46], [-2.38, 2.31, 44.46], [-4.52, 3.68, 43.29], [-4.46, 0.98, 43.27], [-0.76, 3.66, 42.74], [-0.8, 1.0, 42.72], [-2.86, 5.0, 41.57], [-2.83, 2.33, 41.55], [-4.19, 0.88, 41.34], [-0.91, 2.23, 41.34], [-5.56, 2.33, 41.14], [-5.55, 4.99, 41.14], [-1.11, 1.0, 39.97], [-1.05, 3.67, 39.95], [-3.92, 0.98, 39.42], [-3.97, 3.68, 39.4], [-6.03, 2.32, 38.25], [-6.0, 5.01, 38.23], [-0.79, 3.56, 38.03], [-4.07, 4.91, 38.02], [-2.15, 5.01, 37.82], [-2.14, 2.31, 37.82], [-4.28, 3.68, 36.65], [-4.22, 0.98, 36.63], [-0.52, 3.66, 36.1], [-0.56, 1.0, 36.08], [-2.63, 4.99, 34.87], [-2.62, 2.35, 34.92], [-3.97, 0.89, 34.72], [-0.69, 2.26, 34.71], [-5.34, 2.33, 34.48], [-5.27, 4.98, 34.45], [-0.84, 1.08, 33.28], [-0.82, 3.63, 33.37], [-3.68, 0.95, 32.79], [-3.6, 3.33, 32.39], [-5.91, 2.23, 30.34], [-5.78, 4.89, 31.68], [-0.61, 3.56, 31.06], [-3.86, 4.95, 31.4], [-1.92, 5.07, 31.17], [-1.83, 2.43, 29.92], [-4.09, 3.86, 29.79], [0.0, 5.17, 29.2]], "largest_force_eV_per_A": 0.013}, "notes_on_the_results": {"warnings": ["Alone, the slab of PdF₄ has states deep in its gap, as a face that isn't fully reconstructed does. Its bare levels, the dipole and the work may therefore be far from a real surface's, and so may the line-up where the crystals hardly bond.", "The joined cell has next to no gap in r²SCAN, so the offsets depend on how the states there are filled.", "The joined cell has rearranged, moving an atom of F in PdF₄ by 1.6 Å, and another search could end elsewhere.", "The calculated cell of PdF₄ differs in shape from its measured one by over 5%, so the fit and the strains may not be the real crystal's."]}, "run_times": ["structure search with the learned potential PET-MAD and D3 (134 atoms): 397 s on 16 vCPUs (AMD EPYC).", "r²SCAN+rVV10 potentials and edges of a bulk crystal in our DFT code, 2 runs (8 to 10 atoms): 5 to 9 s each on 16 vCPUs (AMD EPYC).", "HSE06 band edges of a bulk crystal in our DFT code, 2 runs (8 to 10 atoms): 9 to 19 s each on 16 vCPUs (AMD EPYC, Intel Xeon).", "r²SCAN+rVV10 relaxation of a slab in our DFT code, 3 runs (64 to 134 atoms): 74 to 513 s each on 16 vCPUs (AMD EPYC).", "r²SCAN+rVV10 single point of a slab in our DFT code, 3 runs (64 to 134 atoms): 33 to 205 s each on 16 vCPUs (AMD EPYC, Intel Xeon)."]}